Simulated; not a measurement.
{"formula": "NiTiO3", "space_group": "P1", "property": "Bader charges", "method": {"name": "r²SCAN+U (U = 2.4 eV on Ni and 1.4 eV on Ti), with Bader's analysis of the density", "program": "our DFT code", "known_error": "In our tests on over 100 crystals, our DFT code's and VASP's mean charges of an element differed by 0.01 e in the median, and by about 0.3 e at most, in perchlorates, where our DFT code's match a calculation with all the electrons."}, "notes": ["Sites are numbered by element in the order of the structure's list, and are given only where an element's atoms differ by 0.05 e or more.", "A Bader charge is not an oxidation state: in a salt it's usually smaller, and in an alloy it also counts how the atoms share the space.", "Our own script averages the atoms' charges, and gives any maximum of the density on a bond between two like atoms of a non-metal or metalloid to those atoms.", "The remaining notes are on the crystal's structure and ground state.", "In our tests on oxides of divalent Mn or Ni, the gap in r²SCAN with a U was mostly too narrow, by up to 1.8 eV.", "r²SCAN+U can choose the wrong magnetic order, or give one to a crystal that really has none."], "caution": "The crystal's structure or ground state is in some doubt; see the notes after the results.", "values": {"mean_charges_e": {"Ni": 1.36, "Ti": 2.35, "O": -1.24}, "charges_of_unlike_sites_e": {"O1": -1.26, "O2": -1.25, "O3": -1.24, "O4": -1.24, "O5": -1.23, "O6": -1.23, "O7": -1.25, "O8": -1.26, "O9": -1.24, "O10": -1.22, "O11": -1.29, "O12": -1.23, "O13": -1.16, "O14": -1.24, "O15": -1.24, "O16": -1.24, "O17": -1.23, "O18": -1.23, "O19": -1.25, "O20": -1.24, "O21": -1.24, "O22": -1.23, "O23": -1.23, "O24": -1.24, "O25": -1.29, "O26": -1.24, "O27": -1.22, "O28": -1.24, "O29": -1.22, "O30": -1.23}, "mean_basin_volumes_Å3": {"Ni": 8.8, "Ti": 6.9, "O": 11.7}}, "structure": {"cell": {"a": 5.04, "b": 5.444, "c": 20.919, "alpha": 85.65, "beta": 89.91, "gamma": 62.5}, "sites": [["Ni", "1a", 0, 0, 0], ["Ni", "1a", 0.0188, 0.9623, 0.8604], ["Ni", "1a", 0.191, 0.6106, 0.5968], ["Ni", "1a", 0.2122, 0.5661, 0.4592], ["Ni", "1a", 0.3965, 0.2034, 0.1997], ["Ni", "1a", 0.4146, 0.1657, 0.0593], ["Ni", "1a", 0.6234, 0.7645, 0.6554], ["Ni", "1a", 0.7966, 0.4018, 0.4004], ["Ni", "1a", 0.8147, 0.3651, 0.2598], ["Ni", "1a", 0.9055, 0.1942, 0.6983], ["Ti", "1a", 0.1027, 0.7888, 0.3014], ["Ti", "1a", 0.1075, 0.782, 0.1593], ["Ti", "1a", 0.3105, 0.38, 0.9002], ["Ti", "1a", 0.3345, 0.3662, 0.7528], ["Ti", "1a", 0.4986, 0.9929, 0.5004], ["Ti", "1a", 0.5057, 0.9813, 0.3589], ["Ti", "1a", 0.6115, 0.7944, 0.7957], ["Ti", "1a", 0.7061, 0.5767, 0.9606], ["Ti", "1a", 0.7044, 0.5901, 0.1019], ["Ti", "1a", 0.9024, 0.1807, 0.5617], ["O", "1a", 0.0526, 0.2762, 0.4831], ["O", "1a", 0.0773, 0.5593, 0.2399], ["O", "1a", 0.0935, 0.1343, 0.3386], ["O", "1a", 0.1156, 0.4339, 0.1178], ["O", "1a", 0.1325, 0.0155, 0.2156], ["O", "1a", 0.1594, 0.2913, 0.9748], ["O", "1a", 0.2546, 0.877, 0.0827], ["O", "1a", 0.2883, 0.142, 0.844], ["O", "1a", 0.297, 0.7292, 0.9398], ["O", "1a", 0.3484, 0.02, 0.724], ["O", "1a", 0.3572, 0.6098, 0.8167], ["O", "1a", 0.3607, 0.8898, 0.5748], ["O", "1a", 0.4428, 0.4907, 0.6824], ["O", "1a", 0.4758, 0.7599, 0.4396], ["O", "1a", 0.4937, 0.338, 0.5383], ["O", "1a", 0.5137, 0.634, 0.3177], ["O", "1a", 0.5298, 0.2162, 0.4151], ["O", "1a", 0.5599, 0.4902, 0.1751], ["O", "1a", 0.653, 0.0771, 0.2822], ["O", "1a", 0.679, 0.3587, 0.0404], ["O", "1a", 0.6953, 0.9346, 0.1385], ["O", "1a", 0.7175, 0.2273, 0.9194], ["O", "1a", 0.7329, 0.8137, 0.0156], ["O", "1a", 0.7525, 0.0766, 0.7812], ["O", "1a", 0.8485, 0.6719, 0.8801], ["O", "1a", 0.8745, 0.9502, 0.637], ["O", "1a", 0.898, 0.5393, 0.7472], ["O", "1a", 0.9112, 0.8371, 0.5161], ["O", "1a", 0.9395, 0.4163, 0.6167], ["O", "1a", 0.958, 0.6897, 0.3746]], "relaxed_in": "r²SCAN+U (U = 2.4 eV on Ni and 1.4 eV on Ti)", "starting_structure": "a calculated one from the Materials Project"}, "ground_state": {"method": "r²SCAN+U", "program": "our DFT code", "energy_above_hull_meV_per_atom": 17, "magnetic_order": "ferrimagnetic", "kind_of_order_is_decided_in_this_method": false}, "notes_on_the_results": {"notes": ["The remaining notes are on the crystal's structure and ground state.", "The crystal lies 17 meV per atom above another structure of this formula, a measured one (COD 9007389) in space group R-3.", "The magnetic order is undecided, since the lowest states are too close to rank with confidence. Its opposed Ni moments are equal, as in an antiferromagnet, and it counts as ferrimagnetic only because no symmetry relates their sites."]}, "run_times": {"this_property": ["Our DFT code, r²SCAN+U single point with Bader charges (50 atoms, 112 k-points, spin-polarised): 9.2 min on 16 vCPUs (AMD EPYC)."]}}